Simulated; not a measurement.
{"formula": "Ge3TeSe2", "space_group": "Cmc2_1", "property": "refractive index and optical absorption", "method": {"name": "r²SCAN+rVV10 by independent particles, moved to HSE06's gap, without excitons, local fields, phonons or spin–orbit coupling", "program": "dft", "known_error": "In our tests on 54 crystals with direct gaps over 1.2 eV, it missed the refractive index measured below the gap by 3% on average, while Abbe numbers were about a quarter too high, and absorption near the edge was often only half the measured."}, "notes": ["Local fields would lower the index and the absorption most for light polarised perpendicular to its layers. In our tests on four layered semiconductors, that index less the one within the layers was 0.2 to 0.6 too high, so a large birefringence may be half the real one, and a small one many times too small or of the wrong sign. If p, d or f levels of Te form a band edge, spin–orbit coupling mixes them, which can brighten a weak or forbidden transition, though not one that parity forbids, and can shrink the spread between polarisations.", "Coordinates of k are in the reciprocal axes of the conventional cell."], "caution": "The crystal's structure or ground state is in some doubt; see the notes after the results.", "structure": {"cell": {"a": 11.154, "b": 11.047, "c": 5.984}, "sites": [["Ge", "4a", 0, 0.18, 0], ["Ge", "8b", 0.174, 0.3274, 0.4691], ["Te", "4a", 0, 0.1556, 0.5239], ["Se", "8b", 0.1665, 0.3332, 0.0278]], "relaxed_in": "r²SCAN+rVV10", "starting_structure": "a calculated one from the Alexandria database"}, "values": {"refractive_index_at_long_wavelengths": 3.26, "electronic_permittivity": 11.0, "refractive_index_at_589_nm": 4.87, "refractive_index_at_589_nm_by_polarisation": {"along a": 3.4, "along b": 3.23, "along c": 7.98}, "birefringence_at_long_wavelengths": 1.26, "birefringence_at_589_nm": 4.746, "abbe_number": null, "onset_of_direct_absorption_at_1_per_μm_eV": 1.8, "onset_above_band_gap_eV": 1.08, "onset_of_direct_absorption_at_10_per_μm_eV": 1.97, "direct_absorption_at_589_nm_per_μm": 28, "efficiency_of_an_ideal_solar_cell_0.5_μm_thick_by_direct_absorption_percent": 10.0}, "ground_state": {"method": "r²SCAN+rVV10", "program": "dft", "energy_above_hull_meV_per_atom": 149, "magnetic_order": "none"}, "notes_on_the_results": {"notes": ["Every transition is moved up by 0.40 eV, which makes the least direct gap 0.97 eV, as in HSE06. The band gap in HSE06 is 0.72 eV, and without phonons nothing is absorbed between the two.", "The transition across r²SCAN+rVV10's least direct gap, at a point near k = (0.85, 0, 0), is weak: its Kane energy 2|p|²/m is 0.02 eV, as a mean over polarisations (0.06 along a, 0.00 along b and 0.00 along c). The first transition at that point whose mean Kane energy is 1 eV or more lies 1.72 eV higher.", "Direct absorption that is under 1 per μm, but can still matter in a thick piece, begins at the least direct gap of 0.97 eV.", "Some polarisation reaches 1 per μm at 1.78 eV, and at 1.91 eV all of them do, a spread of 0.13 eV. By axis, it is first reached at 1.91 eV along a, 1.87 eV along b and 1.78 eV along c.", "Up to 8 eV, the mean ε₂, smoothed by 0.1 eV, has peaks of 18 at 2.2 eV and 13 at 4.6 eV.", "Light of 589 nm lies above the direct gap, so the index there is the real part of a complex one, which we haven't tested and which can change fast with the wavelength. The mean index doesn't rise from 656 nm to 486, where it is 4.43 and 3.42, so it has no Abbe number.", "The mean indices, the absorption, its onsets and the efficiency are from n and k averaged over the three principal polarisations, whose permittivities are the eigenvalues of the complex tensor. The electronic permittivity is the mean of those eigenvalues in the static limit, and so needn't be the mean index squared. At 589 nm the three polarisations have indices of 3.23, 3.40 and 7.98, and coefficients 4πk/λ of 13, 5.8 and 65 per μm. Where the polarisations differ much, a real film or powder can be far from their mean, depending on its grains' size and orientation.", "Sunlight (AM1.5G) offers 59.4 mA/cm² above the band gap of 0.72 eV, of which a film 500 nm thick on a mirror, with no reflection at its front, absorbs 25.6 by direct transitions. With only the radiative loss of a perfect absorber with that gap, a film's efficiency would be 10.0%.", "The onsets share the error of HSE06's gap. In our tests on 27 semiconductors to which it gave under 1 eV, HSE06 missed the measured gap by 0.2 eV on average.", "The remaining notes are on the crystal's structure and ground state.", "Another structure of this formula, one from OQMD in space group P3m1, lies 94 meV per atom below the crystal.", "In r²SCAN+rVV10, a gap as narrow as this crystal's is often half the real one, or less."]}, "run_times": {"this_property": ["HSE06 single point with band energies (12 atoms, 54 k-points, bands at 5 k-points): 43 s on 16 vCPUs (AMD EPYC).", "r²SCAN+rVV10 single point with independent-particle optics (12 atoms, 96 k-points, 48-point k-mesh for the optics, 155 bands, k·p interpolation between the k-points): 3.4 min on 4 vCPUs (AMD EPYC).", "r²SCAN+rVV10 single point with independent-particle optics (12 atoms, 96 k-points, 1 k-point for the optics, 20 empty bands): 2.0 min on 4 vCPUs (AMD EPYC).", "Together these used 33 vCPU-minutes."]}}